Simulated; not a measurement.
{"formula": "Ba5Er2Al2ZrO13", "space_group": "P6_3/mmc", "property": "elastic stiffness", "method": {"name": "r²SCAN, from the stresses under small strains with the atoms relaxed, at 0 K", "program": "our DFT code", "known_error": "In our tests of r²SCAN on semiconductors and insulators without moments, the bulk modulus was typically 6% from the measured one (167 crystals), and the shear modulus 4%, mostly too high (57)."}, "notes": ["The remaining notes are on the crystal's structure and ground state.", "Er is calculated as trivalent, with its 4f electrons held in the core, so their moment and levels are left out. Its PAW file is pslibrary's, regenerated with an added f projector that was set by agreement with VASP.", "The gap in r²SCAN is usually too narrow, but the 4f levels that are left out, above all Pr's and Tb's, can really lie inside a wide gap, and make the real one narrower still."], "caution": "Some of these results are doubtful; see the notes after them.", "structure": {"cell": {"a": 5.951, "c": 24.916}, "sites": [["Ba", "2c", "1/3", "2/3", 0.25], ["Ba", "4e", 0, 0, 0.1374], ["Ba", "4f", "1/3", "2/3", 0.5417], ["Er", "4f", "1/3", "2/3", 0.1037], ["Al", "4f", "1/3", "2/3", 0.6808], ["Zr", "2a", 0, 0, 0], ["O", "2d", "1/3", "2/3", 0.75], ["O", "12k", 0.1627, 0.3254, 0.0503], ["O", "12k", 0.4949, 0.9898, 0.658]], "relaxed_in": "r²SCAN", "starting_structure": "a measured one from the Crystallography Open Database"}, "values": {"bulk_modulus_GPa": null, "shear_modulus_GPa": null, "young_modulus_GPa": null, "poisson_ratio": null, "elastically_stable": null, "elastic_constants_GPa": null, "density_g_per_cm3": 5.97}, "ground_state": {"method": "r²SCAN", "program": "our DFT code", "energy_above_hull_meV_per_atom": 10, "magnetic_order_without_4f_moments": "none"}, "notes_on_the_results": {"notes": ["A strain of about 1% moves atoms by up to 0.46 Å, and that cell ends about 7 meV per atom below the relaxed crystal. So the crystal is unstable, or only a small barrier keeps it from a lower structure, and there are no reliable elastic constants. Atoms of the site O3, counting that element's sites in the structure's order, move furthest, one of them roughly along [1−1−1], under the strain ε₁ = +0.3%, ε₂ = +0.8%, ε₄ = +0.8%, ε₅ = −1.3%, ε₆ = +0.9% (x along a and y in the plane of a and b).", "A linear fit to the stresses all the same gives, in GPa, C₁₁ = 171, C₁₂ = 66.2, C₁₃ = 57.8, C₃₃ = 223, C₄₄ = 46.9 (atoms relaxed under strains of about 1%, x along a and y in the plane of a and b). Hill's mean of those gives a bulk modulus of 103 GPa and a shear modulus of 54.0 GPa. These numbers may be far off, and don't count as results.", "That fit includes the lower structure's stress, so its numbers aren't this crystal's."]}, "run_times": {"this_property": ["Our DFT code, r²SCAN relaxation in a fixed cell for the elastic constants, 4 runs (46 atoms, 50 k-points): from 33 s (5 steps) to 84 s (10 steps) on 16 vCPUs (AMD EPYC), summing to 3.8 min."]}}